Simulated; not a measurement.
{"formula": "MnFe6Al5", "space_group": "Cmmm", "property": "band gap", "method": {"name": "HSE06, without phonons or spin–orbit coupling", "program": "dft", "known_error": "In our tests HSE06 closed several narrow gaps, of up to 0.3 eV, and an optical one of 0.75 eV. A zero can also be false where the real crystal has a lower symmetry."}, "notes": ["The remaining notes are on the crystal's structure and ground state.", "r²SCAN puts the magnetic metals Cr, Fe and Co too low in energy beside many of their compounds, so one that has been made can seem unstable, most of all where that element is among its competing phases.", "r²SCAN can give a metal moments that are too large, or that the real one lacks, and can choose the wrong order."], "caution": "The crystal's structure or ground state is in some doubt; see the notes after the results.", "structure": {"cell": {"a": 4.28, "b": 12.821, "c": 5.503}, "sites": [["Mn", "2a", 0, 0, 0], ["Fe", "4l", 0, 0.5, 0.2628], ["Fe", "8n", 0, 0.1664, 0.2431], ["Al", "2d", 0, 0, 0.5], ["Al", "4i", 0, 0.3382, 0], ["Al", "4j", 0, 0.3296, 0.5]], "relaxed_in": "r²SCAN", "starting_structure": "a calculated one from the Alexandria database"}, "values": {"band_gap_eV": 0.0}, "ground_state": {"method": "r²SCAN", "program": "dft", "energy_above_hull_meV_per_atom": 108, "band_gap_eV": 0.0, "magnetic_order": "antiferromagnetic"}, "notes_on_the_results": {"notes": ["The remaining notes are on the crystal's structure and ground state.", "Against the structure on which the magnetic orders were first compared, the lowest one's relaxation strains the crystal by up to 1.6% and shifts atoms by up to 0.14 Å."]}, "run_times": {"this_property": ["HSE06 single point with band energies (24 atoms, 64 k-points, bands at 11 k-points, spin-polarised): 29 min on 16 vCPUs (AMD EPYC).", "HSE06 single point (24 atoms, 64 k-points, spin-polarised): 11 min on 16 vCPUs (AMD EPYC).", "Together these used 10 vCPU-hours."]}}